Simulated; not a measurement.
{"series": "Permittivity and gap: Ruddlesden–Popper A₂ZrO₄, as a (001) film at 0% biaxial strain", "what_changes": "A", "about": "These values are gathered from the members' own records, and the series may have further members that aren't given here. A pair of members is compared in the methods that have both. The methods disagree on it if two put it in opposite orders, each by more than any stated margin, and it's otherwise too close to tell if one is within that margin. Signs are counted likewise. A percentage is null where the mean size is within the margin. Agreement between methods doesn't show that they're right.", "quantities": [{"quantity": "1000 over the static permittivity normal to the film", "methods_and_checks": ["DFT in VASP at 0 K, in small ordered cells, from structures that the learned potential PET-MAD proposed. Each functional has its own relaxations. A ferroelectric cell's permittivity is that of one frozen domain. So a dopant or strain that makes it more polar can lower it here, and yet raise it at room temperature, by bringing the Curie point nearer. No such permittivity has a check against measurements. Of the checks against measurements that bear on such cells, r²SCAN+rVV10 passed 2 and missed 1, as the members' records say."], "members": [{"member": "Ba", "note": "Its own record lists a doubt.", "r²SCAN+rVV10": 50.8, "PBEsol": 47.8, "LDA": 50.7}, {"member": "Ca", "r²SCAN+rVV10": 68.2, "PBEsol": 65.0, "LDA": 66.7}, {"member": "Sr", "r²SCAN+rVV10": 68.1, "PBEsol": 65.1, "LDA": 68.6}], "agreement": {"margin": 0.6, "all methods": {"on_each_member's_sign": {"agree": 3, "disagree": 0}, "on_each_pair's_order": {"agree": 2, "disagree": 0, "too_close_to_tell": 1}}, "PBEsol against r²SCAN+rVV10": {"on_each_member's_sign": {"agree": 3, "disagree": 0}, "on_each_pair's_order": {"agree": 2, "disagree": 0, "too_close_to_tell": 1}, "mean_difference": -3.07, "mean_absolute_difference_as_percent_of_the_mean_size": 4.9, "mean_absolute_difference_in_changes_between_members_as_percent_of_their_mean_size": 1.1}, "LDA against r²SCAN+rVV10": {"on_each_member's_sign": {"agree": 3, "disagree": 0}, "on_each_pair's_order": {"agree": 2, "disagree": 0, "too_close_to_tell": 1}, "mean_difference": -0.367, "mean_absolute_difference_as_percent_of_the_mean_size": 1.1, "mean_absolute_difference_in_changes_between_members_as_percent_of_their_mean_size": 11.5}}}, {"quantity": "1000 over the mean static permittivity", "methods_and_checks": ["DFT in VASP at 0 K, in small ordered cells, from structures that the learned potential PET-MAD proposed. Each functional has its own relaxations. A ferroelectric cell's permittivity is that of one frozen domain. So a dopant or strain that makes it more polar can lower it here, and yet raise it at room temperature, by bringing the Curie point nearer. No such permittivity has a check against measurements. Of the checks against measurements that bear on such cells, r²SCAN+rVV10 passed 2 and missed 1, as the members' records say."], "members": [{"member": "Ba", "note": "Its own record lists a doubt.", "r²SCAN+rVV10": 29.7, "PBEsol": 25.0, "LDA": 27.0}, {"member": "Ca", "r²SCAN+rVV10": 48.4, "PBEsol": 45.2, "LDA": 48.2}, {"member": "Sr", "r²SCAN+rVV10": 46.2, "PBEsol": 42.9, "LDA": 46.5}], "agreement": {"margin": 0.5, "all methods": {"on_each_member's_sign": {"agree": 3, "disagree": 0}, "on_each_pair's_order": {"agree": 3, "disagree": 0}}, "PBEsol against r²SCAN+rVV10": {"on_each_member's_sign": {"agree": 3, "disagree": 0}, "on_each_pair's_order": {"agree": 3, "disagree": 0}, "mean_difference": -3.73, "mean_absolute_difference_as_percent_of_the_mean_size": 9.0, "mean_absolute_difference_in_changes_between_members_as_percent_of_their_mean_size": 8.0}, "LDA against r²SCAN+rVV10": {"on_each_member's_sign": {"agree": 3, "disagree": 0}, "on_each_pair's_order": {"agree": 3, "disagree": 0}, "mean_difference": -0.867, "mean_absolute_difference_as_percent_of_the_mean_size": 2.6, "mean_absolute_difference_in_changes_between_members_as_percent_of_their_mean_size": 16.0}}}, {"quantity": "the permittivity between fields of ±1 MV/cm normal to the film", "methods_and_checks": ["DFT in VASP at 0 K, in small ordered cells, from structures that the learned potential PET-MAD proposed. Each functional has its own relaxations. For such cells it has no check against measurements."], "members": [{"member": "Ba", "note": "Its own record lists a doubt.", "r²SCAN+rVV10": 19.7, "PBEsol": 20.9, "LDA": 19.7}, {"member": "Ca", "r²SCAN+rVV10": 14.7, "PBEsol": 15.4, "LDA": 15.0}, {"member": "Sr", "r²SCAN+rVV10": 14.9, "PBEsol": 15.4, "LDA": 14.6}], "agreement": {"margin": 0.6, "all methods": {"on_each_member's_sign": {"agree": 3, "disagree": 0}, "on_each_pair's_order": {"agree": 2, "disagree": 0, "too_close_to_tell": 1}}, "PBEsol against r²SCAN+rVV10": {"on_each_member's_sign": {"agree": 3, "disagree": 0}, "on_each_pair's_order": {"agree": 2, "disagree": 0, "too_close_to_tell": 1}, "mean_difference": 0.8, "mean_absolute_difference_as_percent_of_the_mean_size": 4.9, "mean_absolute_difference_in_changes_between_members_as_percent_of_their_mean_size": 14.0}, "LDA against r²SCAN+rVV10": {"on_each_member's_sign": {"agree": 3, "disagree": 0}, "on_each_pair's_order": {"agree": 2, "disagree": 0, "too_close_to_tell": 1}, "mean_difference": 0.0, "mean_absolute_difference_as_percent_of_the_mean_size": 1.2, "mean_absolute_difference_in_changes_between_members_as_percent_of_their_mean_size": 12.0}}}, {"quantity": "the gap, in eV", "methods_and_checks": ["DFT in VASP at 0 K, in small ordered cells, from structures that the learned potential PET-MAD proposed. Each functional has its own relaxations, but for the hybrids and any G₀W₀, which are on the r²SCAN+rVV10 structures. Of the checks against measurements that bear on such cells, HSE06 passed 1 and missed none, as the members' records say."], "members": [{"member": "Ba", "note": "Its own record lists a doubt.", "r²SCAN+rVV10": 3.61, "PBEsol": 3.02, "LDA": 2.99, "HSE06": 4.64, "dielectric-dependent hybrid": 5.11}, {"member": "Ca", "r²SCAN+rVV10": 4.47, "PBEsol": 3.93, "LDA": 3.94, "HSE06": 5.6, "dielectric-dependent hybrid": 6.26}, {"member": "Sr", "r²SCAN+rVV10": 3.9, "PBEsol": 3.31, "LDA": 3.29, "HSE06": 4.95, "dielectric-dependent hybrid": 5.59}], "agreement": {"margin": 0.02, "all methods": {"on_each_member's_sign": {"agree": 3, "disagree": 0}, "on_each_pair's_order": {"agree": 3, "disagree": 0}}, "PBEsol against r²SCAN+rVV10": {"on_each_member's_sign": {"agree": 3, "disagree": 0}, "on_each_pair's_order": {"agree": 3, "disagree": 0}, "mean_difference": -0.573, "mean_absolute_difference_as_percent_of_the_mean_size": 14.4, "mean_absolute_difference_in_changes_between_members_as_percent_of_their_mean_size": 5.8}, "LDA against r²SCAN+rVV10": {"on_each_member's_sign": {"agree": 3, "disagree": 0}, "on_each_pair's_order": {"agree": 3, "disagree": 0}, "mean_difference": -0.587, "mean_absolute_difference_as_percent_of_the_mean_size": 14.7, "mean_absolute_difference_in_changes_between_members_as_percent_of_their_mean_size": 10.5}, "HSE06 against r²SCAN+rVV10": {"on_each_member's_sign": {"agree": 3, "disagree": 0}, "on_each_pair's_order": {"agree": 3, "disagree": 0}, "mean_difference": 1.07, "mean_absolute_difference_as_percent_of_the_mean_size": 26.8, "mean_absolute_difference_in_changes_between_members_as_percent_of_their_mean_size": 11.6}, "dielectric-dependent hybrid against r²SCAN+rVV10": {"on_each_member's_sign": {"agree": 3, "disagree": 0}, "on_each_pair's_order": {"agree": 3, "disagree": 0}, "mean_difference": 1.66, "mean_absolute_difference_as_percent_of_the_mean_size": 41.6, "mean_absolute_difference_in_changes_between_members_as_percent_of_their_mean_size": 33.7}}}]}